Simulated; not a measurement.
{"film": "amorphous InGaZnO₄ (cooled at 270 K/ps)", "defect": "an oxygen vacancy", "method": "Plane-wave PAW DFT in VASP 6.6.1, with the potentials In_d, Ga_d_GW, Zn, O and H, at 450 eV, in a periodic amorphous cell of about 72 metal atoms, made self-consistent at the one k-point (¼, ¼, ¼). Each run begins with a rough one in PBEsol, which in a charged cell gives a BRMIX warning, as it starts from neutral atoms. Every run is a single point at a structure that r²SCAN relaxed in our DFT code, in a cell that a learned potential had quenched. A defect's structure is a minimum from a search about one site. It needn't be the lowest there, nor its charge the stable one. The cell has one defect for about 100 O, and a uniform background cancels any charge. Its O are matched to the perfect film's by the least movement, which also names any vacant site, and a distance from the defect is from the nearest of that site and its H. r²SCAN and LAK are meta-GGAs, and HSE06 is a screened hybrid. A quadrupole coupling, as NMR sees it, is C_Q = eQV_zz/h, where V_zz is the largest principal value in size of the electric field gradient at the nucleus, with the atoms at rest and no spin. η is that tensor's asymmetry, from 0 to 1, and near 1 the sign of C_Q means little. Q is 2.85783 for ²H, −25.58 for ¹⁷O, 772 for ¹¹⁵In, 107 for ⁷¹Ga and 122 for ⁶⁷Zn, in mb (Pyykkö, Mol. Phys. 116, 1328, 2018), the last good to 8%. The cores are frozen, so their polarisation is left out. The atoms described are any H, any hydroxyl's O, the nearest metal to any H on metal and, where electrons are trapped, the nearby metal or pair of metals whose spheres gain most s electrons in r²SCAN. Beside an H, those must also match the metals that hold the electrons in our DFT code. If that leaves no O or no metal, the most changed one is added, which is that within 4 Å whose 1s level the defect moves most, up or down. In, Ga and Zn count as bonded to O within 2.65, 2.35 and 2.5 Å, and to H within 2.45, 2.2 and 2.25, and H to O within 1.3.", "film's_making": "The film is modelled by 8 cubic, periodic and stoichiometric cells of 168 atoms, with no surface and no hydrogen of their own. A learned potential cooled each from a melt, at 270 K/ps from 1,900 to 700 K, at no pressure. r²SCAN relaxed the cells to zero pressure, though a cube keeps a shear stress of about 1 GPa, and aged them: it put a vacancy (neutral, and +2) or a proton at each O, or a hydride beside each metal atom, relaxed, undid that and relaxed again, and kept any form that was over 0.04 eV lower with no O–O or metal–metal bond. A wider search can still find lower ones. A sputtered or ALD film isn't made so, and its structure may differ.", "known_errors": "Against PySCF's r²SCAN with all electrons in 11 small molecules, the gradients at In, Ga and Zn were on average 10 to 12% too small with the usual potentials, and 2 to 4% with semicore ones, which free the next s and p shells. With either they were about 4% too small at O, and 3% too large at H. In four cells of amorphous InGaZnO₄, semicore potentials raised In's by 10%, Ga's by 9% and Zn's by 4%. No value here is corrected for that. In five defects' cells with the usual potentials, a cutoff of 600 eV or four k-points moved an element's in r²SCAN by under 1% on average. No larger cell was tried, and no second code has repeated a film.", "lab_check": "Against seven measured couplings of Zn, Ga and O in crystalline oxides and hydroxides, r²SCAN's median miss was 20%, which misses our bar of 15%, LAK's 20% and HSE06's 18%. r²SCAN's were 20 to 26% too small at three Ga, 43% at the one Zn, and up to 17% too large at three O. With semicore potentials, which we tried afterwards, its median miss was 18%. We found none at In or H, or in a film.", "series": "Quadrupole couplings: oxygen vacancies in amorphous InGaZnO₄ (cooled at 270 K/ps)", "cell": {"name": "cell 3, site 101", "atoms_with_no_defect": "In24 Ga24 Zn24 O96", "side_Å": 13.01, "film's_density_g/cm³": 5.75}, "charge": "+2", "metals_about_the_vacant_site_in_the_perfect_film": "In2Ga", "atoms_within_4_Å_of_the_defect_or_described_below,_by_their_numbers_in_this_cell,_xyz_in_Å": "the vacant site: 0.00 0.00 0.00; O 113: 0.68 -0.16 1.46; Ga 46: -1.22 -0.54 1.36; In 19: 1.23 1.99 -0.68; O 124: -2.48 -0.70 0.03; In 9: 1.22 -2.16 0.86; O 98: -0.93 -2.40 1.23; O 112: 1.86 -2.06 -1.07; O 106: 0.48 2.75 1.11; O 160: -1.69 0.75 2.58; O 80: 2.88 0.87 -1.10; Ga 33: 1.52 0.72 3.03; Ga 35: -0.74 2.41 2.48; O 116: 0.17 2.88 -2.21; Zn 56: -2.67 -2.73 0.21; Zn 48: 3.48 -1.00 -1.39", "about_this_form": ["A wider search in r²SCAN has since found a lower form at this site and charge."], "nuclei": [{"nucleus": "¹⁷O of atom 80", "is": "the most changed O within 4 Å", "neighbours_(and_how_many_O_each_metal_has)": "Zn at 1.98 Å (4 O), Zn at 1.99 Å (5 O), In at 2.04 Å (4 O), Zn at 2.18 Å (4 O)", "from_the_defect_Å": 3.21, "in_the_perfect_film": "Zn at 1.91 Å (4 O), Zn at 1.92 Å (5 O), In at 2.03 Å (5 O)", "moved_from_there_Å": 0.36, "in_the_perfect_film_in_r²SCAN": {"C_Q_MHz": 4.64, "η": 0.66}, "C_Q_MHz": {"r²SCAN": -3.8, "LAK": -3.52, "HSE06": -4.01}, "η": {"r²SCAN": 0.73, "LAK": 0.67, "HSE06": 0.73}}, {"nucleus": "¹¹⁵In of atom 19", "is": "the most changed metal within 4 Å", "neighbours": "O at 2.04, 2.06, 2.08 and 2.14 Å; nearest metal Ga at 2.87 Å", "from_the_defect_Å": 2.43, "in_the_perfect_film": "O at 2.03, 2.09, 2.13, 2.13 and 2.42 Å; nearest metal Ga at 3.03 Å", "moved_from_there_Å": 0.35, "in_the_perfect_film_in_r²SCAN": {"C_Q_MHz": 235, "η": 0.56}, "C_Q_MHz": {"r²SCAN": 282, "LAK": 276, "HSE06": 302}, "η": {"r²SCAN": 0.62, "LAK": 0.63, "HSE06": 0.62}}], "other_atoms_within_4_Å": {"columns": "the atom (and its neighbours), its distance from the defect in Å, C_Q in MHz in the perfect film in r²SCAN, the same here in r²SCAN, LAK and HSE06, and η here in r²SCAN", "rows": ["O 113 (InGa2) 1.62 -4.11 4.21 3.91 4.41 0.70", "Ga 46 (4 O) 1.91 22.7 35.9 35.8 37.0 0.31", "O 124 (Ga2Zn) 2.58 5.35 5.28 4.89 5.47 0.95", "In 9 (5 O) 2.63 -234 186 183 195 0.18", "O 98 (In2GaZn) 2.85 3.76 3.79 3.48 4.00 0.36", "O 112 (InGaZn) 2.98 6.01 5.70 5.17 5.96 0.46", "O 106 (InGa2) 3.00 5.82 6.32 5.97 6.53 0.40", "O 160 (Ga3) 3.17 6.61 6.95 6.54 7.13 0.35", "Ga 33 (4 O) 3.47 23.7 16.4 16.4 17.0 0.91", "Ga 35 (4 O) 3.54 13.5 12.6 12.5 12.8 0.87", "O 116 (In2Zn) 3.63 5.39 5.35 5.04 5.48 0.86", "Zn 56 (4 O) 3.82 -21.2 -21.3 -21.6 -22.3 0.64", "Zn 48 (4 O) 3.88 10.1 -12.6 -12.8 -13.1 0.84"]}, "run_times": ["r²SCAN ground state, with core levels and field gradients, in VASP, 2 runs (167 to 168 atoms): 626 to 841 s each on 16 vCPUs (AMD EPYC, Intel Xeon).", "LAK ground state, with core levels and field gradients, in VASP (167 atoms): 911 s on 16 vCPUs (AMD EPYC).", "HSE06 ground state, with core levels and field gradients, in VASP (167 atoms): 2,207 s on 16 vCPUs (Intel Xeon)."]}